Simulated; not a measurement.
{"formula": "Cu2Fe3Sb(PO4)6", "space_group": "P1", "property": "Bader charges", "method": {"name": "r²SCAN+U (U = 3 eV on Cu and 2.5 eV on Fe), with Bader's analysis of the density", "program": "our DFT code", "known_error": "In our tests on over 100 crystals, our DFT code's and VASP's mean charges of an element differed by 0.01 e in the median, and by about 0.3 e at most, in perchlorates, where our DFT code's match a calculation with all the electrons."}, "notes": ["Sites are numbered by element in the order of the structure's list, and are given only where an element's atoms differ by 0.05 e or more.", "A Bader charge is not an oxidation state: in a salt it's usually smaller, and in an alloy it also counts how the atoms share the space.", "Our own script averages the atoms' charges, and gives any maximum of the density on a bond between two like atoms of a non-metal or metalloid to those atoms.", "The values leave out spin–orbit coupling.", "The remaining notes are on the crystal's structure and ground state.", "In our tests on ten oxides and oxychlorides of divalent Cu, the gap in r²SCAN with a U missed measured ones by 0.4 eV on average, and was from 1.0 too narrow to 0.4 too wide.", "r²SCAN+U can choose the wrong magnetic order, or give one to a crystal that really has none.", "Where Cu is beyond divalent, the gap and the moments can be false: r²SCAN with a U gave both to LaCuO₃, whose films are paramagnetic metals (Wang et al., arXiv:2504.07369, 2025).", "With a U, an order of the d orbitals can distort a crystal far more than it really does."], "caution": "The crystal's structure or ground state is in some doubt; see the notes after the results.", "structure": {"cell": {"a": 8.324, "b": 8.394, "c": 8.566, "alpha": 92.23, "beta": 118.19, "gamma": 118.44}, "sites": [["Cu", "1a", 0, 0, 0], ["Cu", "1a", 0.0057, 0.4915, 0.5018], ["Fe", "1a", 0.2904, 0.8601, 0.1503], ["Fe", "1a", 0.2941, 0.3599, 0.6532], ["Fe", "1a", 0.7093, 0.1414, 0.8493], ["Sb", "1a", 0.7135, 0.6409, 0.3536], ["P", "1a", 0.2036, 0.9624, 0.7523], ["P", "1a", 0.2075, 0.444, 0.9661], ["P", "1a", 0.4763, 0.7489, 0.5365], ["P", "1a", 0.5211, 0.2521, 0.4682], ["P", "1a", 0.7903, 0.5571, 0.0313], ["P", "1a", 0.7935, 0.0468, 0.2455], ["O", "1a", 0.0209, 0.759, 0.5838], ["O", "1a", 0.0325, 0.2441, 0.9471], ["O", "1a", 0.1648, 0.9438, 0.9113], ["O", "1a", 0.1715, 0.1133, 0.6824], ["O", "1a", 0.1779, 0.4408, 0.776], ["O", "1a", 0.2016, 0.6074, 0.0349], ["O", "1a", 0.2976, 0.582, 0.5525], ["O", "1a", 0.34, 0.1009, 0.2734], ["O", "1a", 0.363, 0.8162, 0.3887], ["O", "1a", 0.4192, 0.9931, 0.8058], ["O", "1a", 0.4256, 0.3339, 0.5299], ["O", "1a", 0.4283, 0.4695, 0.1178], ["O", "1a", 0.5693, 0.0016, 0.1788], ["O", "1a", 0.5733, 0.5278, 0.8925], ["O", "1a", 0.5868, 0.6719, 0.4805], ["O", "1a", 0.6539, 0.1955, 0.6156], ["O", "1a", 0.664, 0.9013, 0.7296], ["O", "1a", 0.7045, 0.4192, 0.4428], ["O", "1a", 0.806, 0.3927, 0.9834], ["O", "1a", 0.8182, 0.8849, 0.3128], ["O", "1a", 0.8327, 0.0527, 0.0869], ["O", "1a", 0.8328, 0.57, 0.2342], ["O", "1a", 0.9686, 0.2386, 0.4118], ["O", "1a", 0.9715, 0.7568, 0.0566]], "relaxed_in": "r²SCAN+U (U = 3 eV on Cu and 2.5 eV on Fe)", "starting_structure": "a calculated one from the Materials Project"}, "values": {"mean_charges_e": {"Cu": 1.38, "Fe": 2.07, "Sb": 3.25, "P": 3.9, "O": -1.48}, "charges_of_unlike_sites_e": {"O1": -1.44, "O2": -1.47, "O3": -1.48, "O4": -1.5, "O5": -1.5, "O6": -1.51, "O7": -1.46, "O8": -1.5, "O9": -1.51, "O10": -1.5, "O11": -1.51, "O12": -1.47, "O13": -1.51, "O14": -1.5, "O15": -1.48, "O16": -1.5, "O17": -1.5, "O18": -1.42, "O19": -1.5, "O20": -1.48, "O21": -1.48, "O22": -1.45, "O23": -1.48, "O24": -1.47}, "mean_basin_volumes_Å3": {"Cu": 10.6, "Fe": 7.5, "Sb": 8.7, "P": 2.8, "O": 15.1}}, "ground_state": {"method": "r²SCAN+U", "program": "our DFT code", "energy_above_hull_meV_per_atom": 40, "magnetic_order": "ferrimagnetic"}, "notes_on_the_results": {"notes": ["The remaining notes are on the crystal's structure and ground state.", "The crystal's relaxation began in space group R3 with 36 atoms in the primitive cell, and didn't keep that symmetry."]}, "run_times": {"this_property": ["Our DFT code, r²SCAN+U single point with Bader charges (36 atoms, 144 k-points, spin-polarised): 12 min on 16 vCPUs (Intel Xeon)."]}}